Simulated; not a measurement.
{"material": "NiAs₂ on diamond(111)", "family": "contacts to diamond", "design": {"semiconductor": "diamond", "face": "(111)", "contact": "NiAs2", "termination": null}, "name": "NiAs₂ on diamond(111)", "semiconductor": "diamond", "semiconductor_face": "(111)", "contact": "NiAs2", "contact_structure": "relaxed from COD 9012572", "contact_space_group": "Pnnm", "spin": "none, so any magnetic order is left out", "terminating_element": null, "segregated_element": null, "method": "Periodic cells of alternating semiconductor and contact, each with two interfaces and its own orientation of the contact, which takes the strain. The learned potential PET-MAD chose each cell's endings and arrangement. Our DFT code then relaxed all but the semiconductor's middle in r²SCAN (PAW, 480 eV). A barrier joins r²SCAN's Fermi level to the bulk's HSE06 band edges through the electrostatic potential in that middle, with spin–orbit coupling in the valence edge. It and the interface energy are means of the cell's two interfaces. The interface energy is against the bulk semiconductor and the strained contact, whose strain energy is the learned potential's, at the chemical potentials given, which are in the middle of any range that is left free, and against the pure element for any added atoms. That with no reservoir has each cell at the potentials that favour it least, of those that the two crystals allow. A relaxation has settled once its forces are under 0.12 eV/Å and the next step promises under 0.03 eV, or once they are under 0.35 eV/Å and two steps have gained under 0.03 eV.", "check_against_measurements": {"summary": "This method failed its comparison with measurements on such contacts. Against published hole barriers of 38 contacts on bare or terminated diamond, it was 0.62 eV off (root mean square), and 0.31 eV too high on average. The difference between two contacts or terminations was 0.66 eV off, which ties with the 0.67 eV of predicting none. Compounds and interface energies are unchecked. That comparison came before terminated faces were made to keep their order, and a rerun of most of those cases was no better. The calculated gap is 5.30 eV, against a measured 5.47 (as quoted by Baumann and Nemanich, Journal of Applied Physics 83, 2072, 1998). So these values are this method's, and aren't known to be a real contact's.", "properties": {}}, "notes": ["with one cell, the barrier is that of the arrangement found, and another search could give a different one", "arsenic's chemical potential is against its layers as r²SCAN relaxed them, which lie much further apart than in grey arsenic", "every interface is clean and at 0 K; the search lets the outer 3 to 4 Å of each crystal mix, which for a reactive metal can take up most or all of the contact, as that may be only 11 Å thick", "the search is short and can miss the lowest arrangement, and the barriers have no image lowering or band bending", "the k-mesh is shifted to leave out the zone's centre, so states at a band's very edge aren't sampled; a negative barrier means that the Fermi level lies in the band, and its size is rough", "VASP supplied the band edges' small steps from the k-mesh to the true extrema, and the spin–orbit shift"], "electron_barrier_eV": 3.97, "hole_barrier_eV": 1.32, "hse06_band_gap_eV": 5.3, "interface_energy_J_per_m2": 3.49, "interface_energy_with_no_reservoir_J_per_m2": 3.66, "values_are": "means over the cells", "cells_without_a_result": 0, "barrier_standard_error_eV": 0.14, "barrier_standard_error_is": "from the 0.14 eV by which such a contact's cells usually scatter", "chemical_potentials_against_the_elements_eV": {"C": 0.0, "Ni": -0.42, "As": -0.21}, "cells": [{"contact_face": "(100)", "contact_strains_percent": [-0.0, -6.5], "area_angstrom2": 38.4, "formula": "C126As24Ni14", "electron_barrier_eV": 3.97, "hole_barrier_eV": 1.32, "interface_energy_J_per_m2": 3.49, "rough_electron_barriers_at_the_semiconductors_upper_and_lower_faces_from_the_field_in_its_middle_eV": [3.88, 4.07], "k_mesh": [6, 6, 1], "largest_force_eV_per_angstrom": 0.234, "relaxation_settled": true, "thickest_mixed_layer_angstrom": 0.0, "contact_atoms": 38, "contact_atoms_over_3.6_angstrom_from_the_semiconductors": 26, "structure_from_the_learned_potential": {"lattice_angstrom": [[-1.259, 6.541, 0.0], [-5.035, -4.361, 0.0], [0.467, 0.082, 34.137]], "species": ["Ni", "Ni", "Ni", "Ni", "As", "As", "As", "Ni", "As", "C", "C", "C", "C", "C", "C", "C", "C", "C", "C", "C", "C", "C", "C", "C", "C", "C", "C", "C", "C", "C", "C", "C", "C", "C", "C", "C", "C", "C", "C", "C", "C", "C", "C", "C", "C", "C", "C", "C", "C", "C", "C", "C", "C", "C", "C", "C", "C", "C", "C", "C", "C", "C", "C", "C", "C", "C", "C", "C", "C", "C", "C", "C", "C", "C", "C", "C", "C", "C", "C", "C", "C", "C", "C", "C", "C", "C", "C", "C", "C", "C", "C", "C", "C", "C", "C", "C", "C", "C", "C", "C", "C", "C", "C", "C", "C", "C", "C", "C", "C", "C", "C", "C", "C", "C", "C", "C", "C", "C", "C", "C", "C", "C", "C", "C", "C", "C", "C", "C", "C", "C", "C", "C", "C", "C", "C", "Ni", "As", "As", "As", "As", "Ni", "Ni", "As", "As", "As", "As", "Ni", "Ni", "As", "As", "As", "As", "Ni", "Ni", "As", "As", "As", "As", "Ni", "Ni", "As", "As", "As", "As"], "cartesian_positions_angstrom": [[-1.85, 3.957, -12.468], [-4.059, 1.879, -12.156], [-5.194, -1.599, -10.661], [-2.477, -1.397, -10.553], [-5.084, 3.139, -10.475], [-2.446, 3.163, -10.434], [-3.996, 0.341, -10.428], [-1.202, 5.17, -10.478], [-1.242, 0.562, -10.42], [-5.055, -1.466, -8.488], [-2.52, -1.451, -8.485], [-1.256, 5.101, -8.479], [-3.797, 0.718, -8.454], [-5.028, 2.916, -8.448], [-1.263, 0.714, -8.44], [-2.528, 2.917, -8.432], [-2.529, 1.448, -7.988], [-3.788, -0.742, -7.99], [-1.258, 3.64, -7.988], [-5.042, 1.458, -7.978], [-5.044, -2.905, -7.976], [-1.262, -0.737, -7.972], [-3.781, 3.647, -7.97], [-2.525, 1.449, -6.416], [-5.039, 1.457, -6.414], [-3.786, -0.733, -6.419], [-5.039, -2.908, -6.414], [-1.26, 3.636, -6.417], [-1.264, -0.727, -6.413], [-3.78, 3.634, -6.41], [-2.526, -0.006, -5.91], [-1.264, 2.18, -5.909], [-5.039, 0.001, -5.91], [-5.039, -4.362, -5.906], [-3.782, -2.181, -5.903], [-2.522, 4.363, -5.906], [-3.782, 2.178, -5.905], [-2.52, 0.002, -4.368], [-1.263, 2.18, -4.365], [-0.001, 0.0, -4.366], [-5.04, -0.001, -4.367], [-3.776, 2.181, -4.366], [-2.522, 4.361, -4.365], [-3.779, -2.181, -4.363], [-5.039, -1.455, -3.854], [-1.263, 5.088, -3.854], [-3.781, 0.726, -3.856], [-5.036, 2.905, -3.853], [-1.26, 0.726, -3.855], [-2.521, 2.907, -3.853], [-2.522, -1.451, -3.853], [-5.036, -1.454, -2.313], [-1.259, 5.088, -2.313], [-3.777, 0.727, -2.313], [-5.036, 2.907, -2.313], [-1.259, 0.727, -2.313], [-2.518, 2.907, -2.313], [-2.518, -1.454, -2.313], [-3.777, -0.727, -1.799], [-5.036, 1.454, -1.799], [-2.518, 1.454, -1.799], [-3.777, 3.634, -1.799], [-5.036, -2.907, -1.799], [-1.259, 3.634, -1.799], [-1.259, -0.727, -1.799], [-3.777, -0.727, -0.257], [-5.036, 1.454, -0.257], [-2.518, 1.454, -0.257], [-3.777, 3.634, -0.257], [-5.036, -2.907, -0.257], [-1.259, 3.634, -0.257], [-1.259, -0.727, -0.257], [-2.518, 0.0, 0.257], [-3.777, 2.18, 0.257], [-1.259, 2.18, 0.257], [-2.518, 4.361, 0.257], [-3.777, -2.18, 0.257], [-5.036, 0.0, 0.257], [-1.259, 6.541, 0.257], [-2.518, 0.0, 1.799], [-3.777, 2.18, 1.799], [-1.259, 2.18, 1.799], [-2.518, 4.361, 1.799], [-3.777, -2.18, 1.799], [-5.036, 0.0, 1.799], [-1.259, 6.541, 1.799], [-1.259, 0.727, 2.313], [-2.518, 2.907, 2.313], [-5.036, -1.454, 2.313], [-1.259, 5.088, 2.313], [-2.518, -1.454, 2.313], [-3.777, 0.727, 2.313], [-5.036, 2.907, 2.313], [-1.264, 0.727, 3.855], [-2.523, 2.91, 3.856], [-5.038, -1.453, 3.851], [-1.262, 5.083, 3.855], [-2.529, -1.45, 3.851], [-3.783, 0.734, 3.854], [-5.036, 2.91, 3.855], [-1.265, -0.73, 4.359], [-3.787, -0.722, 4.367], [-3.784, 3.637, 4.37], [-1.258, 3.628, 4.366], [-5.038, -2.902, 4.365], [-5.039, 1.455, 4.37], [-2.522, 1.461, 4.372], [-1.263, -0.724, 5.883], [-3.786, -0.726, 5.913], [-3.788, 3.627, 5.916], [-1.255, 3.63, 5.913], [-5.041, 1.453, 5.914], [-5.037, -2.896, 5.912], [-2.518, 1.464, 5.918], [-5.038, -4.352, 6.384], [-2.526, 0.006, 6.384], [-2.52, 4.354, 6.384], [-3.778, -2.174, 6.44], [-5.04, 0.003, 6.444], [-3.783, 2.174, 6.44], [-1.258, 2.18, 6.445], [-0.013, -0.002, 7.908], [-2.518, 4.37, 7.914], [-2.515, -0.002, 7.911], [-3.781, 2.179, 8.043], [-3.775, -2.179, 8.053], [-5.045, 0.013, 8.061], [-1.268, 2.176, 8.074], [-2.477, -1.433, 8.404], [-1.263, 0.679, 8.416], [-1.303, 5.119, 8.425], [-5.075, 2.883, 8.485], [-2.528, 2.945, 8.501], [-3.744, 0.708, 8.499], [-5.043, -1.443, 8.536], [-1.276, -0.714, 10.029], [-2.754, 3.501, 10.48], [-5.572, 2.681, 10.475], [-3.257, 0.352, 10.485], [-4.925, -1.452, 10.563], [-3.848, 2.002, 11.978], [-1.233, 3.935, 12.144], [-1.336, -0.894, 12.978], [-4.517, 0.255, 13.501], [-2.055, 2.313, 13.541], [-5.112, 3.497, 13.282], [-0.659, 0.732, 14.556], [-3.062, -1.308, 14.551], [-5.498, 1.353, 15.47], [-2.999, 3.53, 15.461], [-2.362, 0.288, 16.107], [-4.896, -1.884, 16.015], [-3.777, 1.894, 16.996], [-1.245, 4.069, 17.024], [-3.924, -3.037, 17.933], [-1.361, -0.851, 18.013], [-4.54, 0.284, 18.567], [-2.023, 2.372, 18.493], [-0.583, 0.814, 19.536], [-3.172, -1.374, 19.436], [-5.457, 1.425, 20.592], [-3.085, 3.51, 20.33], [-2.276, 0.119, 21.065], [-4.866, -1.815, 21.001]]}, "structure_relaxed_in_r2scan": {"lattice_angstrom": [[-1.259, 6.541, 0.0], [-5.035, -4.361, 0.0], [0.613, 0.151, 34.163]], "species": ["Ni", "Ni", "Ni", "Ni", "As", "As", "As", "Ni", "As", "C", "C", "C", "C", "C", "C", "C", "C", "C", "C", "C", "C", "C", "C", "C", "C", "C", "C", "C", "C", "C", "C", "C", "C", "C", "C", "C", "C", "C", "C", "C", "C", "C", "C", "C", "C", "C", "C", "C", "C", "C", "C", "C", "C", "C", "C", "C", "C", "C", "C", "C", "C", "C", "C", "C", "C", "C", "C", "C", "C", "C", "C", "C", "C", "C", "C", "C", "C", "C", "C", "C", "C", "C", "C", "C", "C", "C", "C", "C", "C", "C", "C", "C", "C", "C", "C", "C", "C", "C", "C", "C", "C", "C", "C", "C", "C", "C", "C", "C", "C", "C", "C", "C", "C", "C", "C", "C", "C", "C", "C", "C", "C", "C", "C", "C", "C", "C", "C", "C", "C", "C", "C", "C", "C", "C", "C", "Ni", "As", "As", "As", "As", "Ni", "Ni", "As", "As", "As", "As", "Ni", "Ni", "As", "As", "As", "As", "Ni", "Ni", "As", "As", "As", "As", "Ni", "Ni", "As", "As", "As", "As"], "cartesian_positions_angstrom": [[-2.047, 3.983, -12.542], [-4.214, 1.75, -12.201], [-5.16, -1.621, -10.609], [-2.492, -1.389, -10.592], [-5.057, 3.105, -10.471], [-2.412, 3.209, -10.423], [-3.985, 0.331, -10.418], [-1.187, 5.181, -10.507], [-1.244, 0.593, -10.434], [-5.045, -1.462, -8.482], [-2.514, -1.449, -8.49], [-1.252, 5.099, -8.481], [-3.781, 0.719, -8.446], [-5.021, 2.91, -8.444], [-1.254, 0.717, -8.445], [-2.518, 2.928, -8.432], [-2.515, 1.458, -7.994], [-3.777, -0.742, -7.993], [-1.248, 3.643, -7.981], [-5.033, 1.454, -7.982], [-5.034, -2.904, -7.984], [-1.258, -0.733, -7.986], [-3.776, 3.648, -7.976], [-2.517, 1.455, -6.424], [-5.037, 1.456, -6.42], [-3.776, -0.729, -6.424], [-5.032, -2.904, -6.42], [-1.253, 3.636, -6.42], [-1.26, -0.73, -6.422], [-3.771, 3.64, -6.416], [-2.516, -0.0, -5.912], [-1.256, 2.182, -5.915], [-5.032, -0.001, -5.91], [-5.037, -4.36, -5.911], [-3.773, -2.18, -5.911], [-2.513, 4.362, -5.908], [-3.774, 2.181, -5.914], [-2.514, 0.001, -4.365], [-1.257, 2.183, -4.37], [-0.002, -0.005, -4.366], [-5.029, 0.003, -4.367], [-3.774, 2.18, -4.369], [-2.517, 4.362, -4.366], [-3.777, -2.183, -4.367], [-5.033, -1.452, -3.856], [-1.256, 5.083, -3.853], [-3.771, 0.728, -3.853], [-5.036, 2.904, -3.855], [-1.256, 0.73, -3.855], [-2.516, 2.908, -3.855], [-2.519, -1.455, -3.855], [-5.036, -1.454, -2.313], [-1.259, 5.088, -2.313], [-3.777, 0.727, -2.313], [-5.036, 2.907, -2.313], [-1.259, 0.727, -2.313], [-2.518, 2.907, -2.313], [-2.518, -1.454, -2.313], [-3.777, -0.727, -1.799], [-5.036, 1.454, -1.799], [-2.518, 1.454, -1.799], [-3.777, 3.634, -1.799], [-5.036, -2.907, -1.799], [-1.259, 3.634, -1.799], [-1.259, -0.727, -1.799], [-3.777, -0.727, -0.257], [-5.036, 1.454, -0.257], [-2.518, 1.454, -0.257], [-3.777, 3.634, -0.257], [-5.036, -2.907, -0.257], [-1.259, 3.634, -0.257], [-1.259, -0.727, -0.257], [-2.518, 0.0, 0.257], [-3.777, 2.18, 0.257], [-1.259, 2.18, 0.257], [-2.518, 4.361, 0.257], [-3.777, -2.18, 0.257], [-5.036, 0.0, 0.257], [-1.259, 6.541, 0.257], [-2.518, 0.0, 1.799], [-3.777, 2.18, 1.799], [-1.259, 2.18, 1.799], [-2.518, 4.361, 1.799], [-3.777, -2.18, 1.799], [-5.036, 0.0, 1.799], [-1.259, 6.541, 1.799], [-1.259, 0.727, 2.313], [-2.518, 2.907, 2.313], [-5.036, -1.454, 2.313], [-1.259, 5.088, 2.313], [-2.518, -1.454, 2.313], [-3.777, 0.727, 2.313], [-5.036, 2.907, 2.313], [-1.261, 0.728, 3.854], [-2.521, 2.91, 3.856], [-5.039, -1.456, 3.85], [-1.256, 5.089, 3.854], [-2.523, -1.454, 3.855], [-3.771, 0.728, 3.854], [-5.036, 2.906, 3.857], [-1.258, -0.729, 4.356], [-3.786, -0.728, 4.366], [-3.782, 3.631, 4.372], [-1.255, 3.632, 4.367], [-5.036, -2.903, 4.368], [-5.027, 1.447, 4.37], [-2.515, 1.462, 4.372], [-1.259, -0.728, 5.88], [-3.781, -0.731, 5.918], [-3.776, 3.627, 5.918], [-1.253, 3.63, 5.916], [-5.036, 1.451, 5.918], [-5.034, -2.898, 5.92], [-2.515, 1.458, 5.92], [-5.035, -4.355, 6.389], [-2.522, 0.001, 6.386], [-2.512, 4.354, 6.388], [-3.77, -2.179, 6.443], [-5.035, -0.004, 6.449], [-3.777, 2.173, 6.442], [-1.257, 2.18, 6.447], [-0.004, -0.003, 7.912], [-2.509, 4.363, 7.912], [-2.515, -0.0, 7.909], [-3.772, 2.175, 8.03], [-3.765, -2.18, 8.056], [-5.046, 0.007, 8.065], [-1.261, 2.17, 8.07], [-2.467, -1.431, 8.408], [-1.261, 0.677, 8.423], [-1.298, 5.116, 8.441], [-5.059, 2.882, 8.476], [-2.523, 2.936, 8.493], [-3.743, 0.707, 8.491], [-5.038, -1.452, 8.536], [-1.296, -0.728, 9.98], [-2.775, 3.53, 10.481], [-5.546, 2.656, 10.469], [-3.259, 0.353, 10.502], [-4.897, -1.472, 10.613], [-3.87, 2.007, 12.031], [-1.257, 3.948, 12.173], [-1.356, -0.887, 13.035], [-4.549, 0.266, 13.542], [-2.091, 2.351, 13.6], [-5.198, 3.562, 13.221], [-0.664, 0.757, 14.605], [-3.112, -1.324, 14.6], [-5.528, 1.359, 15.485], [-3.031, 3.564, 15.524], [-2.396, 0.293, 16.119], [-4.928, -1.874, 16.038], [-3.801, 1.896, 17.016], [-1.259, 4.102, 17.056], [-3.937, -3.029, 17.953], [-1.378, -0.818, 18.05], [-4.543, 0.292, 18.576], [-2.028, 2.377, 18.503], [-0.583, 0.84, 19.552], [-3.204, -1.383, 19.435], [-5.447, 1.478, 20.576], [-3.142, 3.481, 20.338], [-2.241, -0.008, 21.129], [-4.9, -1.77, 21.044]]}}], "notes_on_the_results": {"notes": ["the search could add or remove atoms at the chemical potentials given, as if from a reservoir, and the interface energy includes what that gained; had the two crystals been their only source, with pure elements left over, the same cells would give 3.66 J/m², or less if those elements reacted in turn"]}, "run_times": ["structure search with the learned potential PET-MAD (164 atoms): 1,124 s on 16 vCPUs (AMD EPYC).", "r²SCAN relaxation in our DFT code (164 atoms): 150 s on 16 vCPUs (AMD EPYC).", "r²SCAN single point in our DFT code (164 atoms): 992 s on 16 vCPUs (AMD EPYC)."]}